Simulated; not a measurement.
{"formula": "Yb4Ni13C4", "space_group": "Cmmm", "property": "magnetic moments under pressure", "method": {"name": "r²SCAN, from cells of slightly less and more volume with the shape and atoms relaxed, at 0 K", "program": "dft", "known_error": "In our tests of r²SCAN on three strongly magnetic metals, the net moment's fall with pressure was within 12% of the measured one in two of them, but three times too small in YFe₂, and in 29 crystals whose d ln m/d ln V was 1 or more, another meta-GGA found no magnetic order in half, and typically differed by a factor of two in the rest."}, "notes": ["The values leave out spin–orbit coupling.", "The remaining notes are on the crystal's structure and ground state.", "r²SCAN binds trivalent Yb too weakly, by about 0.6 eV for each Yb atom beyond its usual error, and divalent YbCl₂ by 0.4, in our tests against measurement. It also puts Yb's filled 4f levels too high, which narrows the gap of a compound of divalent Yb or closes it.", "r²SCAN can give a metal moments that are too large, or that the real one lacks, and can choose the wrong order."], "caution": "Some of these results are doubtful; see the notes after them.", "values": {"log_moment_slope_with_log_volume": 2.03, "hydrostatic_bulk_modulus_GPa": 161}, "structure": {"cell": {"a": 11.637, "b": 11.819, "c": 3.833}, "sites": [["Yb", "4g", 0.1487, 0, 0], ["Yb", "4i", 0, 0.3094, 0], ["Ni", "2c", 0.5, 0, 0.5], ["Ni", "4e", 0.25, 0.25, 0], ["Ni", "4g", 0.3775, 0, 0], ["Ni", "8q", 0.1074, 0.1778, 0.5], ["Ni", "8q", 0.1813, 0.3922, 0.5], ["C", "4f", 0.25, 0.25, 0.5], ["C", "4j", 0, 0.0572, 0.5]], "relaxed_in": "r²SCAN", "starting_structure": "a calculated one from the Materials Project"}, "ground_state": {"method": "r²SCAN", "program": "dft", "energy_above_hull_meV_per_atom": 8, "magnetic_order": "antiferromagnetic", "kind_of_order_is_decided_in_this_method": false}, "notes_on_the_results": {"notes": ["With 2% less and more volume (steps of 0.02 in ln V), and the shape and atoms relaxed, in the same magnetic order, the pressure changes by +3.37 and −3.07 GPa, which is a bulk modulus of 161 GPa. Each 1% of volume changes a by 0.31%, b by 0.31% and c by 0.37%.", "The integral of the spin density's size, which is 0.23 μB per atom, changes by −4.28% when squeezed and by +3.84% when stretched, so d ln m/d ln V is 2.03.", "Its elastic constants didn't settle whether the structure is mechanically stable, and these results are for it with its symmetry kept.", "The remaining notes are on the crystal's structure and ground state.", "One compound that might be among its lowest competing phases, Yb₁₁Ni₆₀C₆ (from the Materials Project, space group Im-3m, with 77 atoms in its primitive cell), went uncalculated, so the energy above the hull may be too low.", "The magnetic order is undecided, since the lowest states are too close to rank with confidence."]}, "run_times": {"this_property": ["r²SCAN relaxation in a fixed cell, with its SCF unconverged, 5 runs (42 atoms, 162 k-points, spin-polarised): 9.0 to 16 min each on 16 vCPUs, summing to 63 min.", "r²SCAN relaxation in a fixed cell, 5 runs (42 atoms, 162 k-points, spin-polarised): from 50 min (1 step) to 2.4 h (6 steps) on 32 vCPUs (Intel Xeon), summing to 8.2 h.", "r²SCAN relaxation in a fixed cell (42 atoms, 162 k-points, spin-polarised, 5 steps): 35 min on 16 vCPUs (Intel Xeon).", "Together these used 289 vCPU-hours."]}}